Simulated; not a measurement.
{"formula": "PrIn2Cl5", "space_group": "Pnma", "property": "electric field gradients and quadrupole couplings", "method": {"name": "r²SCAN+rVV10", "program": "our DFT code", "known_error": "In our tests on 74 crystals, 83 quadrupole couplings of various elements lay typically 10% from the measured ones, and within 25% four times in five, though small ones can be far off."}, "notes": ["The gradients are for atoms at rest. Vzz is the tensor's principal value of largest size. A coupling is the size of eQVzz/h, for the isotope's tabulated quadrupole moment Q (Stone, IAEA, INDC(NDS)-0833, 2021). A site's number counts its element's sites in the structure's order.", "Spin–orbit coupling is left out, which can move the gradients at and beside In. In our tests it moved some heavy elements' by next to nothing, and Bi's in Bi₂Se₃ by over half.", "Any hyperfine field from the 4f moments of Pr is left out.", "The remaining notes are on the crystal's structure and ground state.", "Pr is calculated as trivalent, with its 4f electrons held in the core, so their moment and levels are left out. Its PAW file is pslibrary's, regenerated with an added f projector that was set by agreement with VASP.", "The gap in r²SCAN+rVV10 is usually too narrow, but the 4f levels that are left out, above all Pr's and Tb's, can really lie inside a wide gap, and make the real one narrower still."], "caution": "Some of these results are doubtful; see the notes after them.", "structure": {"cell": {"a": 12.559, "b": 8.832, "c": 7.991}, "sites": [["Pr", "4c", 0.0067, 0.25, 0.0785], ["In", "8d", 0.1703, 0.0091, 0.5572], ["Cl", "4c", 0.0038, 0.25, 0.4306], ["Cl", "4c", 0.1913, 0.25, 0.8875], ["Cl", "4c", 0.2884, 0.25, 0.3415], ["Cl", "8d", 0.0738, 0.5457, 0.1719]], "relaxed_in": "r²SCAN+rVV10", "starting_structure": "a calculated one from the Materials Project"}, "values": {"sites": {"Pr": {"Vzz_1e21_V_per_m2": null}, "In": {"Vzz_1e21_V_per_m2": -2.13, "asymmetry": 0.88, "isotope": "115In", "quadrupole_coupling_size_MHz": 39.8, "highest_NQR_line_MHz": 6.2}, "Cl1": {"Vzz_1e21_V_per_m2": 1.81, "asymmetry": 0.2, "Vzz_axis": "at 18° to its shortest bond (to Pr)", "isotope": "35Cl", "quadrupole_coupling_size_MHz": 3.57, "highest_NQR_line_MHz": 1.8}, "Cl2": {"Vzz_1e21_V_per_m2": 0.91, "asymmetry": 0.52, "Vzz_axis": "towards a neighbouring Pr", "isotope": "35Cl", "quadrupole_coupling_size_MHz": 1.79, "highest_NQR_line_MHz": 0.935}, "Cl3": {"Vzz_1e21_V_per_m2": -2.38, "asymmetry": 0.16, "Vzz_axis": "at 84° to its shortest bond (to Pr)", "isotope": "35Cl", "quadrupole_coupling_size_MHz": 4.71, "highest_NQR_line_MHz": 2.37}, "Cl4": {"Vzz_1e21_V_per_m2": -2.7, "asymmetry": 0.99, "isotope": "35Cl", "quadrupole_coupling_size_MHz": 5.33, "highest_NQR_line_MHz": 3.07}}}, "ground_state": {"method": "r²SCAN+rVV10", "program": "our DFT code", "energy_above_hull_meV_per_atom": 12, "magnetic_order_without_4f_moments": "none"}, "notes_on_the_results": {"notes": ["In 10²¹ V/m², Vzz comes out as −5.68 (asymmetry 0.74) at Pr. That isn't given as a value, since the 4f electrons are frozen as a round shell, which leaves out their own gradient.", "By Löwdin's projections, Cl1's p orbital along the axis of Vzz holds 1.79 electrons, and the two across it 1.82 each on average; Cl3's p orbital along the axis of Vzz holds 1.83 electrons, and the two across it 1.80 each on average; Cl4's p orbital along the axis of Vzz holds 1.85 electrons, and the two across it 1.80 each on average. These counts move charge from anions to cations, so they compare only between sites with like neighbours, and to about 0.03 electron. In our tests an imbalance of under 0.2 electron followed the gradient poorly.", "Where the asymmetry is near 1, Vzz's sign and axis say little."]}, "run_times": {"this_property": ["Our DFT code, r²SCAN+rVV10 single point with electric field gradients (32 atoms, 48 k-points): 25 s on 16 vCPUs (AMD EPYC).", "Our DFT code, r²SCAN+rVV10 single point (32 atoms, 48 k-points): 34 s on 16 vCPUs (AMD EPYC).", "Together these used 16 vCPU-minutes."]}}